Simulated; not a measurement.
{"formula": "MgHg3S4", "space_group": "P-43m", "property": "point defect", "of": {"defect": "La on Hg's site"}, "method": {"name": "DD-RSH-CAM supercell at one k-point, with the atoms held where r²SCAN+rVV10 left them after a search in PBEsol, and corrected for its size", "program": "VASP 6.6.1, with our DFT code for the band gap and the permittivities, and pydefect 0.10.1 for the correction", "known_error": "Seventeen donors' levels were 0.19 eV from measured ones on average, but the six deeper than 0.1 eV were 0.4 off and the worst 1.7."}, "notes": ["Charges from +1 to −1 were calculated, in a supercell of 48 atoms whose images lie 10.1 Å apart. There, at one mean-value k-point, away from Γ, VASP relaxed eleven defect structures with PBEsol, and then, with r²SCAN+rVV10, the best at each charge that the defect held. A relaxation stops, often at its first step in the second functional, once it is predicted to gain under 4 meV more in the first or 8 meV in the second, and that gain is counted. One that runs out of steps may have up to 50 meV left. The size correction (after Kumagai and Oba) uses a static permittivity of 16.6.", "VASP then ran DD-RSH-CAM on two of the defect's structures and on the perfect cell, with the atoms held. Those are the states that were stable in r²SCAN or might become so, with any other spin that lay lowest in PBEsol but that neither of the two could hold, and the hybrid hasn't tested any other charge. The valence-band top is the perfect cell's highest level, moved by r²SCAN's step from its k-point to the true top, and the gap of 1.7 eV is DD-RSH-CAM's by our DFT code. These values leave out spin–orbit coupling, which narrows the ground state's gap by 0.03 eV. DD-RSH-CAM's share of exact exchange falls from 100% at short range to 14% at long range, which is the inverse of the crystal's electronic permittivity, and is half way between at 0.4 Å.", "Only the nearest neighbours are listed, so longer bonds may be left out.", "A shallow level's depth isn't the hybrid's own, since the model takes its mass and permittivity from the study in r²SCAN.", "The remaining notes are on the crystal's structure and ground state.", "Without spin–orbit coupling, a narrow gap in r²SCAN+rVV10 of a compound of Sb, Te, Hg or Tl can be too wide as well as too narrow."], "caution": "Some of these results are doubtful; see the notes after them.", "values": {"host_band_gap_eV": 1.71, "stable_charges": [1, 0], "transition_levels": [{"charges": "+1/0", "above_valence_band_eV": 1.71, "below_conduction_band_eV": 0.0, "kind": "shallow donor"}]}, "structure": {"cell": {"a": 5.83}, "sites": [["Mg", "1a", 0, 0, 0], ["Hg", "3c", 0, 0.5, 0.5], ["S", "4e", 0.2422, 0.2422, 0.2422]], "relaxed_in": "r²SCAN+rVV10", "starting_structure": "a calculated one from the Alexandria database"}, "ground_state": {"method": "r²SCAN+rVV10", "program": "our DFT code", "energy_above_hull_meV_per_atom": 54, "magnetic_order": "none"}, "notes_on_the_results": {"notes": ["As the Fermi level rises through the gap, the defect's charge goes from +1 to 0. (+1/0) is shallow: no deeper state of its electron was found, and a hydrogen-like model with a calculated band mass of 0.12 free-electron masses binds it by under 0.01 eV. No negative state was found to be stable in the gap.", "Counting from the valence-band top, the study from r²SCAN+rVV10's energies, in HSE06's gap of 1.4 eV, has (+1/0) shallow, under 0.01 eV from the conduction-band bottom by a hydrogen-like model.", "At a charge of +1, it has 4 S at 2.74 Å, where Hg had 4 S at 2.55 Å.", "In DD-RSH-CAM some of the charge is in a band at a charge of 0, so that state is left out.", "Where La has a partly filled d or f shell, its levels are less sure, since its structures and spins come from semilocal functionals, and a hybrid too can misplace such a shell. At a charge of −1 the extra electrons spread widely from each of the search's usual starting structures that settled in PBEsol, whose conduction band lies too low. So four distorted starting structures were relaxed again at a k-point where that band lies 0.31 eV higher. The lowest structure that kept those electrons localised was relaxed in r²SCAN+rVV10 at the usual k-point, and kept them there too.", "These further numbers aren't settled. A state at a charge of 0 isn't counted, since some of the charge is in a band. If it is counted, then by DD-RSH-CAM's own states, at +1 and 0, (+1/0) lies 1.19 eV inside the conduction band. The energy of so spread an electron depends on the cell. At its one k-point, the perfect crystal's lowest empty level lies 1.56 eV above the conduction-band bottom, and the electron gains up to 0.24 eV by exchange with itself."]}, "run_times": {"this_property": ["Our DFT code, r²SCAN DFPT permittivity and Born charges with their ground state (8 atoms, 256 k-points, 9×9×9 k-mesh for the density and further k-points of its own for the field's response): 37 s on 16 vCPUs (AMD EPYC).", "Our DFT code, RPA@r²SCAN dielectric matrix at one q-point with its ground state (8 atoms, 4 k-points, 827 empty bands, 150 eV screening cutoff): 11 s on 16 vCPUs (AMD EPYC).", "Our DFT code, DD-RSH-CAM single point (8 atoms, 5×5×5 k-mesh): 36 s on 16 vCPUs (AMD EPYC).", "Our DFT code, r²SCAN single point, 2 runs (8 atoms): 7 s (54 k-points) and 13 s (256 k-points) on 4 vCPUs (Intel Xeon).", "Our DFT code, r²SCAN single point with band energies, 2 runs (8 atoms, 108 k-points): 5 s (bands at 3 k-points) and 9 s (bands at 51 k-points) on 4 vCPUs.", "Our DFT code, HSE06 single point (8 atoms, 5×5×5 k-mesh): 22 s on 16 vCPUs (AMD EPYC).", "Our DFT code, r²SCAN single point with band energies (8 atoms, 5×5×5 k-mesh, bands at 4 k-points): 6 s on 4 vCPUs (AMD EPYC).", "Our DFT code, r²SCAN DFPT Γ-point phonons, permittivity and Born charges with their ground state (8 atoms, 108 k-points, 9×9×9 k-mesh for the density and further k-points of its own for the field's response): 50 s on 16 vCPUs (AMD EPYC).", "pydefect, finite-size charge corrections, 15 runs: 1 to 3 s each on 4 vCPUs, summing to 34 s.", "Its runs, timed or not, include those on the perfect crystal, and the semilocal search for the defect's structures."]}}